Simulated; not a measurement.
{"formula": "Y2TiO5", "space_group": "Pnma", "property": "band gap under pressure", "method": {"name": "r²SCAN, from cells of slightly less and more volume with the shape and atoms relaxed, at 0 K", "program": "dft", "known_error": "In our tests of r²SCAN on nine mostly stiff crystals without moments, the gap's dE/d ln V was on average 1.0 eV from the measured one and its dE/dP 7 meV per GPa, though a soft crystal's error per GPa can be many times that."}, "notes": ["The remaining notes are on the crystal's structure and ground state.", "In a wide-gap oxide of Ti, V, Nb, Ta, Mo or W, the gap in r²SCAN is typically 0 to 15% below the measured edge of absorption, by our tests."], "values": {"gap_slope_with_pressure_meV_per_GPa": 10.7, "gap_slope_with_log_volume_eV": -1.57, "least_direct_gap_slope_with_log_volume_eV": -1.45, "hydrostatic_bulk_modulus_GPa": 147}, "structure": {"cell": {"a": 10.342, "b": 3.687, "c": 11.242}, "sites": [["Y", "4c", 0.1157, 0.25, 0.2231], ["Y", "4c", 0.1362, 0.25, 0.5564], ["Ti", "4c", 0.1737, 0.25, 0.8809], ["O", "4c", 0.0065, 0.25, 0.8459], ["O", "4c", 0.2249, 0.25, 0.043], ["O", "4c", 0.2561, 0.25, 0.7299], ["O", "4c", 0.2652, 0.25, 0.3837], ["O", "4c", 0.4944, 0.25, 0.1052]], "relaxed_in": "r²SCAN", "starting_structure": "a calculated one from the Materials Project"}, "ground_state": {"method": "r²SCAN", "program": "dft", "energy_above_hull_meV_per_atom": 0, "band_gap_eV": 3.86, "magnetic_order": "none"}, "notes_on_the_results": {"notes": ["With 2% less and more volume (steps of 0.02 in ln V), and the shape and atoms relaxed, the pressure changes by +3.05 and −2.82 GPa, which is a bulk modulus of 147 GPa. Each 1% of volume changes a by 0.42%, b by 0.28% and c by 0.30%.", "The r²SCAN gap changes by +33 meV when squeezed and by −30 meV when stretched, so dE/d ln V is −1.57 eV and dE/dP is 10.7 meV per GPa.", "The least direct gap changes by +29 meV when squeezed and by −29 meV when stretched, so its dE/d ln V is −1.45 eV and its dE/dP is 9.9 meV per GPa."]}, "run_times": {"this_property": ["r²SCAN relaxation in a fixed cell, 6 runs (32 atoms, 90 k-points): from 31 s (4 steps) to 2.2 min (7 steps) on 16 vCPUs, summing to 6.2 min.", "r²SCAN single point with band energies, 3 runs (32 atoms, 24 k-points, bands at 37 k-points): 11 to 16 s each on 16 vCPUs (AMD EPYC), summing to 41 s.", "Together these used 1.8 vCPU-hours."]}}